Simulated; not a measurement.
{"formula": "Ca3WO6", "space_group": "R-3", "property": "quasiparticle band gap", "method": {"name": "G₀W₀ from r²SCAN, without phonons or spin–orbit coupling, but for the values that name the coupling", "program": "dft", "known_error": "In our tests on 47 oxides of early transition metals, G₀W₀ from r²SCAN was nearly always too wide: by 0.3 eV on average against ten band gaps, and by 1.2 against 37 edges of absorption. With Ti, V or Cr that is probably partly because our basis is incomplete."}, "notes": ["For the gap with spin–orbit coupling, each band edge is moved as the coupling moves it in r²SCAN.", "Excitons absorb light below this gap: by some tens of meV in a covalent semiconductor, by up to several tenths of an eV in an oxide, and by 1 to 4 eV where molecular ions or separate groups, such as NO₂⁻ or VO₄³⁻, hold them.", "The DFT code gives the quasiparticle levels, and our own scripts extrapolate them in plane waves and k-points and interpolate them onto a denser mesh of k-points.", "Coordinates of k are in the reciprocal axes of the conventional cell."], "values": {"band_gap_eV": 5.58, "gap_type": "direct, or nearly so", "valence_top_at": "zone-boundary point k = (0.5, 0.5, 0)", "conduction_bottom_at": "zone-boundary point k = (0.5, 0.5, 0)", "least_direct_gap_eV": 5.58, "numerical_error_eV": 0.07, "quasiparticle_weight_at_valence_top": 0.75, "quasiparticle_weight_at_conduction_bottom": 0.8, "gap_between_the_same_states_in_r²SCAN_eV": 3.82, "gap_between_the_same_states_with_bare_exchange_eV": 14.0, "band_gap_with_spin_orbit_eV": 5.5, "least_direct_gap_with_spin_orbit_eV": 5.5}, "measured": ["Measured on Ca3WO6 (P21/c): band gap 3.6 eV (powder, diffuse reflectance)."], "structure": {"cell": {"a": 9.358, "c": 10.968}, "sites": [["Ca", "18f", 0.0415, 0.2697, 0.2057], ["W", "3a", 0, 0, 0], ["W", "3b", 0, 0, 0.5], ["O", "18f", 0.0261, 0.1773, 0.896], ["O", "18f", 0.0275, 0.1852, 0.4039]], "relaxed_in": "r²SCAN", "starting_structure": "a calculated one from the Alexandria database"}, "ground_state": {"method": "r²SCAN", "program": "dft", "energy_above_hull_meV_per_atom": 0, "band_gap_eV": 3.81, "band_gap_with_spin_orbit_eV": 3.74, "magnetic_order": "none"}, "notes_on_the_results": {"notes": ["Other k-points, in another valley or along a flat band, lie so near an edge in energy that whether the gap is direct is too close to tell. Taken at face value, the valence band is about as high at the zone-boundary point k = (0, 1, 0.5) as at the zone-boundary point k = (0.5, 0.5, 0).", "On 16 k-points, with the screening and the empty bands cut off at 100 eV, G₀W₀'s gap is an unconverged 5.38 eV. Extrapolating the mesh, from 8 and 16 points, changes that by +0.01 eV. Extrapolating the basis, by runs with harder PAW files and cutoffs of up to 260 eV on a coarser mesh, and by a remainder that is fitted to higher cutoffs in small cells, changes it by +0.19 eV. The numerical error is about ±0.07 eV, mostly from the basis."]}, "run_times": {"this_property": ["G₀W₀@r²SCAN quasiparticle energies with their ground state, 3 runs (20 atoms): from 26 s (4 k-points, 710 bands, 100 eV screening cutoff) to 40 s (4 k-points, 771 bands, 105 eV screening cutoff) on 4 vCPUs (Intel Xeon), summing to 99 s.", "G₀W₀@r²SCAN quasiparticle energies with their ground state, 3 runs (20 atoms): from 26 s (4 k-points, 1,429 bands, 165 eV screening cutoff) to 96 s (4 k-points, 2,734 bands, 260 eV screening cutoff) on 16 vCPUs (Intel Xeon), summing to 2.6 min.", "r²SCAN single point with band energies, 2 runs (20 atoms, 54 k-points, bands at 1 k-point): 12 to 17 s each on 4 vCPUs (Intel Xeon).", "r²SCAN+SOC single point with band energies (20 atoms, 54 k-points, with a search for the band edges over many further k-points): 18 s on 16 vCPUs (Intel Xeon).", "Together these used 55 vCPU-minutes."]}}